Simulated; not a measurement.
{"formula": "ZnSnP4O12", "space_group": "C2/c", "property": "band gap", "method": {"name": "HSE06, without phonons or spin–orbit coupling, but for the values that name the coupling", "program": "dft", "known_error": "In our tests on crystals other than halides to which it gave 4 to 6 eV, HSE06 missed 14 measured band gaps by 0.4 eV on average, nearly always too narrow, and 28 edges of absorption by as much, either way."}, "notes": ["The change that spin–orbit coupling makes to the gap is from HSE06 made self-consistent with it.", "Coordinates of k are in the reciprocal axes of the conventional cell."], "caution": "The crystal's structure or ground state is in some doubt; see the notes after the results.", "structure": {"cell": {"a": 12.624, "b": 10.388, "c": 8.904, "beta": 126.07}, "sites": [["Zn", "4e", 0, 0.3196, 0.25], ["Sn", "4a", 0, 0, 0], ["P", "8f", 0.2253, 0.4411, 0.9774], ["P", "8f", 0.2308, 0.2496, 0.2253], ["O", "8f", 0.1099, 0.2101, 0.2112], ["O", "8f", 0.1324, 0.45, 0.4121], ["O", "8f", 0.1322, 0.0408, 0.8736], ["O", "8f", 0.1708, 0.3269, 0.0357], ["O", "8f", 0.1622, 0.1813, 0.6084], ["O", "8f", 0.2099, 0.3789, 0.7997]], "relaxed_in": "r²SCAN", "starting_structure": "a calculated one from the Alexandria database"}, "values": {"band_gap_eV": 4.92, "gap_type": "indirect", "valence_top_at": "Γ", "conduction_bottom_at": "zone-boundary point k = (0.5, 0.5, 0)", "least_direct_gap_eV": 5.1, "least_direct_gap_at": "zone-boundary point k = (0.5, 0.5, 0)", "band_gap_with_spin_orbit_eV": 4.87, "least_direct_gap_with_spin_orbit_eV": 5.05}, "ground_state": {"method": "r²SCAN", "program": "dft", "energy_above_hull_meV_per_atom": 64, "band_gap_eV": 4.11, "band_gap_with_spin_orbit_eV": 4.06, "magnetic_order": "none"}, "notes_on_the_results": {"notes": ["The remaining notes are on the crystal's structure and ground state.", "The crystal's relaxation moved far from the starting structure."]}, "run_times": {"this_property": ["HSE06 single point with band energies (36 atoms, 16 k-points, bands at 2 k-points): 31 s on 16 vCPUs (AMD EPYC).", "HSE06 single point (36 atoms, 2×2×2 k-mesh): 12 s on 16 vCPUs (AMD EPYC).", "HSE06+SOC single point (36 atoms, 2×2×2 k-mesh): 99 s on 16 vCPUs (AMD EPYC).", "Together these used 38 vCPU-minutes."]}}